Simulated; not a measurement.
{"material": "amorphous Hf₀.₉Be₀.₁O₁.₉ on 4H-SiC", "family": "amorphous insulators on GaN and silicon carbide", "design": {"channel": "4H-SiC", "host": "Hf", "guest": "Be", "share": 0.1, "nitrogen": 0}, "what": "one cell of amorphous Hf₀.₉Be₀.₁O₁.₉", "formula": "Be4Hf32O68", "method": "Quenched from the melt with the learned potential PET-MAD, which also gave the vibrations, and relaxed with its cell in r²SCAN (our DFT code). The gap with vibrations is from one snapshot, so its difference from the gap at rest is noisy. A gap is at Γ. It passes over one filled level for every 20 anions, and up to as many empty ones that are spread over fewer than ten atoms. The optical permittivity is from r²SCAN in VASP.", "check_against_measurements": {"summary": "Barriers for holes were compared with 18 photoemission values from three groups, mostly of simple oxides on GaN. A change of insulator within one group's values was 0.63 eV off, against 1.03 eV for predicting no change, but among the metal oxides alone it was hardly better than predicting no change. Barriers for electrons failed the same check (1.6 eV off, no better than no change), and oxynitrides, the interface's own dipole and the other properties are unchecked.", "properties": {"barrier for holes": {"bar": "missed, with an error in a change of 0.63 eV, where 0.5 was allowed and predicting no change gives 1.03", "least_change_taken_as_resolved": "0.65 eV"}}, "failed": {"barrier for electrons": "an error in a change of 1.63 eV, against a bar of 0.50 and 1.60 for predicting no change"}}, "known_limit": "Against 12 measured cases on GaN and SiC, ten of this method's conduction edges were within about 0.8 eV, as often high as low. MgO's was about 3 eV too low, and that of an oxide of Al and Ti 1.5 eV too high. So a change in the barrier for electrons between insulators was no better than predicting none.", "caveats": ["By our own rule, a cell is partly crystallised if its cations' strongest Bragg peak is over half a perfect crystal's. Glassy ones have 0.15 to 0.4 of it, and some lie between.", "The hybrid's gaps of these glasses can miss those of real films by about 2 eV either way. Silica's is 9.9 eV against a measured 8.9 (Afanas'ev and Stesmans, 2000), and MgO's barriers on GaN are 2.3 eV for holes and 0.1 for electrons, against a measured 1.2 and 2.8 (Supardan and colleagues, 2019)."], "quench_ps": 13.8, "partly_crystallised": false, "density_g_cm3": 8.607, "optical_permittivity_zz": 4.025, "gap_ev": {"r2scan": 4.615, "hse06": 5.696, "dielectric_dependent_pbe0": 6.445, "dielectric_dependent_pbe0_with_vibrations": 6.21}, "cations": {"Be": {"anions_around": 3.75, "median_bond_angstrom": 1.62}, "Hf": {"anions_around": 6.469, "median_bond_angstrom": 2.11}}, "largest_force_left_ev_angstrom": 0.057, "structure_from_learned_potential": {"lattice_angstrom": [[10.972, 0.0, 0.0], [0.0, 10.972, 0.0], [0.0, 0.0, 10.972]], "sites_fractional": [["Be", 0.0995, 0.9112, 0.4616], ["Hf", 0.66, 0.3173, 0.0608], ["O", 0.0082, 0.0084, 0.507], ["O", 0.1336, 0.6588, 0.8597], ["O", 0.2062, 0.1636, 0.1847], ["O", 0.406, 0.3325, 0.7988], ["O", 0.6781, 0.3581, 0.3836], ["Hf", 0.2011, 0.303, 0.3357], ["O", 0.2829, 0.6733, 0.6113], ["Hf", 0.8701, 0.6557, 0.3235], ["Be", 0.2544, 0.0134, 0.7529], ["O", 0.5234, 0.0352, 0.0797], ["Hf", 0.3603, 0.5461, 0.1085], ["Hf", 0.1811, 0.999, 0.0482], ["Be", 0.4461, 0.3008, 0.9276], ["Hf", 0.0658, 0.717, 0.0314], ["O", 0.4811, 0.3403, 0.5444], ["O", 0.8213, 0.6772, 0.5177], ["O", 0.3656, 0.1096, 0.72], ["O", 0.488, 0.419, 0.0089], ["O", 0.3048, 0.4367, 0.4147], ["Hf", 0.0754, 0.4845, 0.8123], ["Hf", 0.4022, 0.1434, 0.1677], ["O", 0.7539, 0.9667, 0.4757], ["Hf", 0.6755, 0.3047, 0.5634], ["O", 0.3512, 0.7147, 0.3815], ["O", 0.4372, 0.7366, 0.1702], ["Hf", 0.7407, 0.1423, 0.8383], ["O", 0.1306, 0.1037, 0.7384], ["O", 0.295, 0.9822, 0.8992], ["O", 0.7932, 0.2177, 0.9915], ["O", 0.4366, 0.9858, 0.5168], ["O", 0.7306, 0.8368, 0.6756], ["O", 0.636, 0.691, 0.0088], ["Hf", 0.0179, 0.1802, 0.5824], ["O", 0.1531, 0.3306, 0.8845], ["Hf", 0.7667, 0.9592, 0.2807], ["Hf", 0.4714, 0.0488, 0.8911], ["O", 0.0239, 0.5923, 0.659], ["O", 0.6035, 0.0441, 0.7513], ["O", 0.2292, 0.2241, 0.5517], ["O", 0.8893, 0.7029, 0.9451], ["Hf", 0.6525, 0.6501, 0.6151], ["Hf", 0.8615, 0.5274, 0.0183], ["O", 0.9782, 0.8652, 0.719], ["O", 0.3279, 0.9634, 0.1668], ["O", 0.812, 0.1369, 0.2724], ["Hf", 0.5445, 0.5667, 0.8907], ["O", 0.9416, 0.6417, 0.1574], ["O", 0.5376, 0.7837, 0.5341], ["O", 0.5008, 0.5642, 0.7063], ["O", 0.0268, 0.3516, 0.6636], ["O", 0.7465, 0.8911, 0.1102], ["Hf", 0.8871, 0.8562, 0.5507], ["O", 0.5717, 0.2086, 0.9226], ["Hf", 0.1229, 0.7474, 0.6937], ["Hf", 0.7422, 0.8016, 0.8868], ["O", 0.3764, 0.2129, 0.352], ["O", 0.5983, 0.1429, 0.5341], ["O", 0.5628, 0.8853, 0.9109], ["Hf", 0.3674, 0.5113, 0.5852], ["O", 0.8933, 0.4665, 0.8317], ["O", 0.2614, 0.3912, 0.1614], ["Hf", 0.535, 0.6908, 0.3358], ["O", 0.3557, 0.1971, 0.999], ["O", 0.7412, 0.4808, 0.6246], ["O", 0.7031, 0.6491, 0.2834], ["O", 0.0258, 0.3289, 0.2057], ["O", 0.2349, 0.4508, 0.6908], ["Hf", 0.9925, 0.0129, 0.8355], ["Hf", 0.3403, 0.8295, 0.5257], ["Hf", 0.5693, 0.8523, 0.0979], ["O", 0.6993, 0.4525, 0.9305], ["O", 0.06, 0.7836, 0.5138], ["O", 0.7189, 0.2971, 0.7433], ["O", 0.0411, 0.4917, 0.0053], ["O", 0.8545, 0.2817, 0.5155], ["O", 0.927, 0.488, 0.3917], ["O", 0.4876, 0.5264, 0.2404], ["O", 0.689, 0.6512, 0.7924], ["O", 0.2246, 0.9082, 0.3991], ["O", 0.0442, 0.2506, 0.4099], ["Hf", 0.269, 0.8075, 0.2417], ["Hf", 0.8736, 0.3029, 0.3143], ["Be", 0.765, 0.4187, 0.8005], ["Hf", 0.2512, 0.272, 0.7437], ["O", 0.8915, 0.8391, 0.3424], ["O", 0.1111, 0.8612, 0.1559], ["O", 0.2116, 0.6555, 0.14], ["O", 0.5396, 0.2696, 0.1982], ["O", 0.5936, 0.8776, 0.292], ["O", 0.8197, 0.9747, 0.8876], ["Hf", 0.4055, 0.1632, 0.5371], ["Hf", 0.5002, 0.3838, 0.3507], ["O", 0.0802, 0.8837, 0.9372], ["O", 0.7947, 0.4097, 0.1553], ["Hf", 0.1276, 0.2946, 0.0646], ["O", 0.5354, 0.5576, 0.4702], ["Hf", 0.9173, 0.4746, 0.5717], ["Hf", 0.6129, 0.96, 0.5859], ["O", 0.242, 0.894, 0.6723], ["O", 0.063, 0.1241, 0.9882], ["O", 0.3868, 0.6221, 0.9498], ["O", 0.8915, 0.1237, 0.719]]}, "structure_after_r2scan": {"lattice_angstrom": [[11.006, -0.158, -0.117], [-0.158, 10.905, -0.28], [-0.117, -0.28, 10.999]], "sites_fractional": [["Be", 0.0974, 0.9057, 0.4655], ["Hf", 0.6625, 0.328, 0.0636], ["O", 0.0079, 0.0039, 0.5089], ["O", 0.1265, 0.6577, 0.8644], ["O", 0.21, 0.1626, 0.173], ["O", 0.4273, 0.356, 0.8104], ["O", 0.6785, 0.3602, 0.3891], ["Hf", 0.1964, 0.2991, 0.3246], ["O", 0.2782, 0.6727, 0.6109], ["Hf", 0.8641, 0.6401, 0.3203], ["Be", 0.2559, 0.0199, 0.7536], ["O", 0.527, 0.0432, 0.0787], ["Hf", 0.3571, 0.5469, 0.1072], ["Hf", 0.1836, 0.002, 0.0445], ["Be", 0.4578, 0.3058, 0.9347], ["Hf", 0.0619, 0.7235, 0.0322], ["O", 0.4815, 0.3385, 0.5473], ["O", 0.8233, 0.6645, 0.5174], ["O", 0.3741, 0.1141, 0.7238], ["O", 0.4978, 0.4245, 0.0225], ["O", 0.3018, 0.4317, 0.4138], ["Hf", 0.0787, 0.4781, 0.8094], ["Hf", 0.4073, 0.1505, 0.1608], ["O", 0.7559, 0.9658, 0.4723], ["Hf", 0.6752, 0.3013, 0.5624], ["O", 0.3445, 0.7146, 0.3765], ["O", 0.4295, 0.7318, 0.1718], ["Hf", 0.7485, 0.1474, 0.8386], ["O", 0.1349, 0.1062, 0.7409], ["O", 0.2965, 0.9869, 0.8975], ["O", 0.8051, 0.2406, 0.9884], ["O", 0.4335, 0.9821, 0.5172], ["O", 0.7297, 0.8352, 0.6587], ["O", 0.6134, 0.6942, 0.0131], ["Hf", 0.027, 0.1797, 0.5858], ["O", 0.1665, 0.3328, 0.8834], ["Hf", 0.768, 0.9497, 0.2816], ["Hf", 0.4765, 0.0499, 0.8872], ["O", 0.034, 0.5873, 0.6571], ["O", 0.6079, 0.0414, 0.7493], ["O", 0.2322, 0.2179, 0.5622], ["O", 0.8835, 0.7004, 0.9578], ["Hf", 0.6524, 0.6543, 0.6207], ["Hf", 0.8666, 0.5199, 0.017], ["O", 0.975, 0.8598, 0.7168], ["O", 0.3354, 0.9592, 0.1586], ["O", 0.8129, 0.1283, 0.2727], ["Hf", 0.5373, 0.5591, 0.8858], ["O", 0.9467, 0.6368, 0.1599], ["O", 0.5326, 0.7816, 0.5303], ["O", 0.4975, 0.5734, 0.7018], ["O", 0.0234, 0.3541, 0.6625], ["O", 0.7353, 0.8858, 0.1039], ["Hf", 0.8847, 0.8515, 0.547], ["O", 0.5805, 0.2117, 0.9238], ["Hf", 0.1215, 0.7485, 0.6991], ["Hf", 0.7379, 0.8062, 0.9149], ["O", 0.375, 0.2105, 0.348], ["O", 0.5956, 0.1389, 0.529], ["O", 0.558, 0.8871, 0.9115], ["Hf", 0.3621, 0.5146, 0.5828], ["O", 0.8956, 0.4727, 0.8262], ["O", 0.2567, 0.3919, 0.1566], ["Hf", 0.5306, 0.691, 0.3384], ["O", 0.3669, 0.2032, 0.9926], ["O", 0.7375, 0.4825, 0.6377], ["O", 0.6956, 0.6484, 0.2851], ["O", 0.0285, 0.3218, 0.2109], ["O", 0.2423, 0.446, 0.6928], ["Hf", 0.9926, 0.013, 0.8312], ["Hf", 0.3333, 0.8269, 0.5257], ["Hf", 0.5491, 0.8558, 0.0991], ["O", 0.7001, 0.4579, 0.9269], ["O", 0.0608, 0.7791, 0.5161], ["O", 0.7233, 0.2937, 0.7403], ["O", 0.0397, 0.4708, 0.0051], ["O", 0.8542, 0.2809, 0.5138], ["O", 0.9287, 0.4812, 0.3943], ["O", 0.4773, 0.525, 0.2463], ["O", 0.683, 0.6633, 0.8001], ["O", 0.2196, 0.9082, 0.4003], ["O", 0.0481, 0.2433, 0.4112], ["Hf", 0.266, 0.8113, 0.2403], ["Hf", 0.879, 0.2967, 0.3199], ["Be", 0.764, 0.4266, 0.7913], ["Hf", 0.2739, 0.2764, 0.7528], ["O", 0.8875, 0.8264, 0.3422], ["O", 0.1111, 0.8698, 0.1535], ["O", 0.2063, 0.6581, 0.1343], ["O", 0.5434, 0.2765, 0.1987], ["O", 0.5908, 0.8801, 0.2895], ["O", 0.8216, 0.9788, 0.8905], ["Hf", 0.4026, 0.1609, 0.5284], ["Hf", 0.5014, 0.3881, 0.3554], ["O", 0.0791, 0.8836, 0.9321], ["O", 0.7971, 0.4215, 0.163], ["Hf", 0.1179, 0.2994, 0.0568], ["O", 0.5335, 0.5564, 0.4693], ["Hf", 0.9119, 0.4763, 0.5737], ["Hf", 0.6135, 0.9589, 0.58], ["O", 0.2407, 0.8969, 0.6725], ["O", 0.064, 0.1244, 0.9836], ["O", 0.377, 0.605, 0.9443], ["O", 0.8962, 0.1232, 0.72]]}, "run_times": ["r²SCAN and HSE06 on the channel's crystal in our DFT code (8 atoms): 8 s on 16 vCPUs (Intel Xeon).", "melt, quench and vibrations of the glass with PET-MAD, 6 runs (104 atoms): 2,281 to 2,843 s each on 4 vCPUs (AMD EPYC).", "r²SCAN relaxation of the glass in our DFT code, 6 runs (104 atoms): 133 to 531 s each on 16 vCPUs (AMD EPYC).", "levels of the glass in our DFT code, once with HSE06 and twice with dielectric-dependent PBE0, 6 runs (104 atoms): 481 to 760 s each on 16 vCPUs (AMD EPYC).", "melt and quench of the insulator on the channel with PET-MAD, 10 runs (273 atoms): 1,075 to 2,692 s each on 16 vCPUs (AMD EPYC).", "r²SCAN relaxation of the stack in our DFT code, 10 runs (369 atoms): 225 to 650 s each on 16 vCPUs (AMD EPYC, Intel Xeon)."]}